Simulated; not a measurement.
{"formula": "BaSrS2", "space_group": "R-3m", "property": "Seebeck coefficient against doping and temperature", "of": {"carriers": "holes"}, "method": {"name": "Boltzmann equation at a constant relaxation time, on r²SCAN's bands with spin–orbit coupling and without rVV10", "program": "The DFT code and BoltzTraP2 26.3.1", "known_error": "In our only tests with gaps over 1 eV in r²SCAN, on three oxides and TiCoSb, whose gaps reach 2.2 eV, it fell short of all 14 measured coefficients, typically by a third."}, "notes": ["BoltzTraP2 interpolated the bands from 243 k-points that symmetry leaves distinct, and misses further points near the edges by about 4 meV.", "Each mass is that of one parabolic band with as many holes and the same conductivity or Seebeck coefficient.", "The values without an axis are for grains of all orientations side by side.", "While one sign of carrier conducts, the coefficient depends on how the relaxation time changes with energy, and not on its length. The second set of values has scattering in proportion to the density of states, which in doped crystals missed measurements by more, nearly always falling short, and sometimes had the wrong sign.", "Doping only moves the Fermi level in the static crystal's bands, which is crude at 10²¹ per cm³. Phonon drag and polarons are left out, and whether the crystal can be so doped or so heated isn't calculated.", "The remaining notes are on the crystal's structure and ground state.", "The gap in r²SCAN+rVV10 is typically 20 to 30% too narrow, by our tests."], "structure": {"cell": {"a": 4.382, "c": 21.543}, "sites": [["Ba", "3a", 0, 0, 0], ["Sr", "3b", 0, 0, 0.5], ["S", "6c", 0, 0, 0.2453]], "relaxed_in": "r²SCAN+rVV10", "starting_structure": "a calculated one from the Alexandria database"}, "values": {"net_doping_per_cm3": [1e+18, 1e+19, 1e+20, 1e+21], "seebeck_coefficient_microvolt_per_K": {"300 K": [565, 369, 191, 86], "600 K": [702, 504, 314, 160], "900 K": [782, 584, 388, 210]}, "seebeck_coefficient_with_scattering_by_density_of_states_microvolt_per_K": {"300 K": [469, 277, 115, 27], "600 K": [592, 394, 207, 65], "900 K": [667, 469, 275, 108]}, "seebeck_coefficient_by_axis_microvolt_per_K": {"a": {"300 K": [565, 369, 192, 86], "600 K": [702, 505, 314, 160], "900 K": [782, 584, 388, 209]}, "c": {"300 K": [565, 369, 191, 85], "600 K": [701, 504, 313, 161], "900 K": [782, 584, 388, 211]}}, "conductivity_over_relaxation_time_1e18_per_ohm_m_s": {"300 K": [0.026, 0.26, 2.5, 22], "600 K": [0.023, 0.23, 2.3, 21], "900 K": [0.02, 0.2, 2.0, 19]}, "conductivity_over_relaxation_time_by_axis_1e18_per_ohm_m_s": {"a": {"300 K": [0.026, 0.25, 2.5, 22], "600 K": [0.023, 0.23, 2.3, 21], "900 K": [0.02, 0.2, 2.0, 19]}, "c": {"300 K": [0.026, 0.26, 2.5, 22], "600 K": [0.023, 0.23, 2.3, 21], "900 K": [0.021, 0.21, 2.0, 19]}}, "fermi_level_below_the_valence_band_top_eV": {"300 K": [-0.09, -0.03, 0.04, 0.17], "600 K": [-0.26, -0.14, -0.02, 0.14], "900 K": [-0.47, -0.29, -0.11, 0.1]}, "conductivity_mass_in_electron_masses": {"300 K": [1.1, 1.1, 1.1, 1.3], "600 K": [1.2, 1.2, 1.2, 1.3], "900 K": [1.4, 1.4, 1.4, 1.5]}, "seebeck_mass_in_electron_masses": {"300 K": [1.7, 1.8, 1.9, 3.0], "600 K": [2.5, 2.5, 2.6, 3.4], "900 K": [3.1, 3.1, 3.2, 3.5]}, "highest_power_factor_over_relaxation_time_1e10_W_per_m_K2_s": {"300 K": 16, "600 K": 55, "900 K": 84}, "doping_at_that_power_factor_per_cm3": {"300 K": 1e+21, "600 K": 1e+21, "900 K": 1e+21}, "seebeck_coefficient_at_that_power_factor_microvolt_per_K": {"300 K": 86, "600 K": 160, "900 K": 210}, "with_a_coefficient_of_at_least_100_microvolt_per_K": {"highest_power_factor_over_relaxation_time_1e10_W_per_m_K2_s": {"300 K": 14}, "doping_at_that_power_factor_per_cm3": {"300 K": 6e+20}, "seebeck_coefficient_at_that_power_factor_microvolt_per_K": {"300 K": 100}}, "gap_of_these_bands_eV": 2.61}, "ground_state": {"method": "r²SCAN+rVV10", "program": "dft", "energy_above_hull_meV_per_atom": 13, "magnetic_order": "none"}, "notes_on_the_results": {"notes": ["The bands have a gap of 2.61 eV, against a gap of 2.64 eV without spin–orbit coupling.", "Within 0.3 eV of their top, the valence bands have maxima at Γ (one valley), at Γ (one valley, 0.02 eV lower) and at Γ (one valley, 0.13 eV lower).", "The highest power factor is sought among the dopings of 10¹⁷ to 10²¹ per cm³ that give the coefficient the carriers' own sign, and leave the Fermi level within 0.5 eV of the gap. At 300, 600 and 900 K it is still rising at one of those limits. At 300 K its coefficient is under 100 μV/K in size, so the carriers' own conduction of heat would leave a poor thermoelectric."]}, "run_times": {"this_property": ["r²SCAN single point, 2 runs (4 atoms): 6 s (108 k-points) and 8 s (392 k-points) on 4 vCPUs (AMD EPYC).", "r²SCAN single point with band energies, 2 runs (4 atoms, 108 k-points): 6 s (bands at 8 k-points) and 8 s (bands at 68 k-points) on 4 vCPUs (AMD EPYC).", "r²SCAN+SOC single point with band energies (4 atoms, 108 k-points, bands at 48 k-points): 18 s on 4 vCPUs (Intel Xeon).", "r²SCAN+SOC single point with band energies, 2 runs (4 atoms, 108 k-points): 12 s (bands at 81 k-points) and 19 s (bands at 154 k-points) on 16 vCPUs (Intel Xeon).", "BoltzTraP2, band interpolation and Boltzmann transport (4 atoms, 6 bands, 243 irreducible k-points): 5 s on 4 vCPUs (AMD EPYC).", "BoltzTraP2, band interpolation and search for valleys (4 atoms, 6 bands, 243 irreducible k-points): 3 s on 4 vCPUs (AMD EPYC).", "Together these used 12 vCPU-minutes."]}}